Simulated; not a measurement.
{"formula": "Y6Al2Bi", "space_group": "Immm", "property": "Bader charges", "method": {"name": "r²SCAN, with Bader's analysis of the density", "program": "our DFT code", "known_error": "In our tests on over 100 crystals, our DFT code's and VASP's mean charges of an element differed by 0.01 e in the median, and by about 0.3 e at most, in perchlorates, where our DFT code's match a calculation with all the electrons."}, "notes": ["Sites are numbered by element in the order of the structure's list, and are given only where an element's atoms differ by 0.05 e or more.", "A Bader charge is not an oxidation state: in a salt it's usually smaller, and in an alloy it also counts how the atoms share the space.", "Our own script averages the atoms' charges, and gives any maximum of the density on a bond between two like atoms of a non-metal or metalloid to those atoms.", "Electrons between the atoms, as in an electride, count as an atom's unless the density has a maximum there.", "The values leave out spin–orbit coupling.", "The remaining notes are on the crystal's structure and ground state.", "r²SCAN can give a metal moments that are too large, or that the real one lacks, and can choose the wrong order."], "structure": {"cell": {"a": 9.603, "b": 9.743, "c": 11.062}, "sites": [["Y", "8l", 0, 0.2002, 0.1777], ["Y", "8m", 0.3006, 0, 0.2405], ["Y", "8n", 0.3103, 0.2837, 0], ["Al", "4e", 0.1431, 0, 0], ["Al", "4i", 0, 0, 0.3819], ["Bi", "2b", 0, 0.5, 0.5], ["Bi", "2d", 0.5, 0, 0.5]], "relaxed_in": "r²SCAN", "starting_structure": "a calculated one from the Alexandria database"}, "values": {"mean_charges_e": {"Y": 1.04, "Al": -2.11, "Bi": -2.04}, "charges_of_unlike_sites_e": {"Y1": 1.0, "Y2": 0.9, "Y3": 1.23, "Al1": -2.04, "Al2": -2.17, "Bi1": -1.93, "Bi2": -2.15}, "mean_basin_volumes_Å3": {"Y": 23.6, "Al": 35.1, "Bi": 46.8}}, "ground_state": {"method": "r²SCAN", "program": "our DFT code", "energy_above_hull_meV_per_atom": 61, "magnetic_order": "antiferromagnetic"}, "run_times": {"this_property": ["Our DFT code, r²SCAN single point with Bader charges (36 atoms, 96 k-points, spin-polarised): 6.8 min on 16 vCPUs (Intel Xeon)."]}}